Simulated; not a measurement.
{"formula": "VO2F", "space_group": "P1", "property": "orbital make-up of the electronic states", "method": {"name": "r²SCAN, with Löwdin's projections of the states", "program": "our DFT code", "known_error": "In our tests on 61 crystals, our DFT code and VASP agreed within 0.05 eV on a centre and 1 point on a share nine times in ten, but another choice of orbitals often changes a share by 10 to 60% of itself, and typically moves a centre by 0.1 eV, or by 0.3 for an early metal's d and 0.7 for a metal's p."}, "notes": ["Our DFT code projects the states on free atoms' orbitals, made orthogonal by Löwdin's method, and our own script averages over energy, so counts and shares are approximate.", "A shell's centre is the mean energy of the middle 80% of its filled states, over all its element's atoms, and its marks are the means around their 10% and 90% points. Its count includes its share of the bonds, so a formally empty shell has one too.", "What a shell has below the lowest energy that is counted, as in the 2s bands of N, O and F, is left out, so its count can be short.", "Energies are from the valence-band top, and states are counted down to −12 eV. A shell may have gaps between its marks, so its centre is a mean and needn't be a level. Weight in a distant band can pull a mark far out, and the centre too.", "The shares of the highest filled and the lowest empty state are means over any states that are degenerate with them. Those within 0.3 eV can differ, since a flatter band nearby can outweigh that state.", "The rest of the states lies in shells that aren't named, such as most elements' outer s, or in no orbital, as between the atoms. Most metals' empty p shells aren't projected on, so their neighbours' counts and shares take in part of that weight.", "The remaining notes are on the crystal's structure and ground state.", "In our tests on thirteen oxides of pentavalent V, the gap in r²SCAN was from 13% narrower than the measured one to 30% wider, and more often wider."], "structure": {"cell": {"a": 5.137, "b": 5.143, "c": 12.769, "alpha": 88.76, "beta": 89.17, "gamma": 60.6}, "sites": [["V", "1a", 0, 0, 0], ["V", "1a", 0.0314, 0.0326, 0.5037], ["V", "1a", 0.3372, 0.3879, 0.3372], ["V", "1a", 0.4134, 0.2498, 0.8334], ["V", "1a", 0.6733, 0.647, 0.1718], ["V", "1a", 0.7778, 0.6146, 0.6718], ["O", "1a", 0.0635, 0.5544, 0.2547], ["O", "1a", 0.0453, 0.4153, 0.7578], ["O", "1a", 0.1458, 0.2092, 0.4223], ["O", "1a", 0.2818, 0.6434, 0.4219], ["O", "1a", 0.303, 0.0918, 0.9234], ["O", "1a", 0.3949, 0.7494, 0.0933], ["O", "1a", 0.6096, 0.9781, 0.7515], ["O", "1a", 0.6373, 0.412, 0.2567], ["O", "1a", 0.7378, 0.2211, 0.9146], ["O", "1a", 0.8139, 0.2956, 0.5894], ["O", "1a", 0.8222, 0.8987, 0.0833], ["O", "1a", 0.9417, 0.7318, 0.5882], ["F", "1a", 0.1602, 0.6632, 0.9224], ["F", "1a", 0.3691, 0.8743, 0.5872], ["F", "1a", 0.4701, 0.5533, 0.7527], ["F", "1a", 0.4961, 0.9762, 0.2552], ["F", "1a", 0.72, 0.0645, 0.4226], ["F", "1a", 0.9637, 0.3276, 0.0855]], "relaxed_in": "r²SCAN", "starting_structure": "a calculated one from the Materials Project"}, "values": {"filled_shells": {"V 3d": {"electrons_per_atom": 2.8, "centre_eV": -3.49, "lower_mark_eV": -5.1, "upper_mark_eV": -1.4}, "O 2p": {"electrons_per_atom": 4.6, "centre_eV": -2.35, "lower_mark_eV": -4.6, "upper_mark_eV": -0.4}, "F 2p": {"electrons_per_atom": 5.5, "centre_eV": -3.34, "lower_mark_eV": -5.3, "upper_mark_eV": -1.4}}, "shares_within_0.3_eV_of_the_valence_band_top_percent": {"O 2p": 90, "F 2p": 6, "V 3d": 3, "the rest": 1}, "shares_within_0.3_eV_of_the_conduction_band_bottom_percent": {"V 3d": 82, "O 2p": 15, "F 2p": 2, "the rest": 2}, "shares_of_the_highest_filled_state_percent": {"O 2p": 93, "V 3d": 3, "F 2p": 3, "the rest": 1}, "shares_of_the_lowest_empty_state_percent": {"V 3d": 84, "O 2p": 14, "F 2p": 1, "the rest": 1}}, "ground_state": {"method": "r²SCAN", "program": "our DFT code", "energy_above_hull_meV_per_atom": 23, "magnetic_order": "none"}, "notes_on_the_results": {"notes": ["The remaining notes are on the crystal's structure and ground state.", "Another structure of this formula, one from the Materials Project in space group Cc, lies 19 meV per atom below the crystal."]}, "run_times": {"this_property": ["Our DFT code, r²SCAN single point with density of states (24 atoms, 108 k-points, 845-point k-mesh for the density of states): 6.0 min on 16 vCPUs (Intel Xeon)."]}}